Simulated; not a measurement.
{"formula": "Sc4GeC2As", "space_group": "P-6m2", "property": "optical response and colour of a metal", "method": {"name": "r²SCAN", "program": "dft", "known_error": "In our tests on 21 metals, its reflectance near 633 nm missed the measured one by 4 percentage points in the median, but by 19 to 28 in copper, TiN and AuAl₂, and in an earlier test by 38 in VN."}, "notes": ["The spectrum is that of independent particles, without local fields or spin–orbit coupling. The free electrons' damping isn't calculated, but taken as 0.1 eV. The transitions between bands are smeared by 0.1 eV, and their lifetimes, which would smooth peaks and dips, are left out.", "A reflectance is a flat surface's at normal incidence, and the colour is that of its mirror reflection in daylight. They and ε are means over polarisations. The film is free-standing and has that mean ε, and the sunlight is AM1.5G. The sphere is far smaller than the wavelength, and a value for a range is a mean over photon energy.", "The lowest plasmon is taken as the first energy at which ε₁ rises through zero with an ε₂ under 2, or under 5 if that zero is sharp. The strongest peak of energy loss can lie far higher. Over 8 eV ε₁ often grazes zero, so the plasmon can be many eV wide, and another zero could have counted. Its energy hasn't been tested against measurement."], "values": {"unscreened_plasma_energy_of_free_electrons_eV": 4.99, "least_unscreened_plasma_energy_over_polarisations_eV": 0.25, "polarisation_of_plasmon_and_onset": "across c", "lowest_plasmon_eV": 17.45, "interband_onset_eV": 0.35, "reflectance_percent": {"450 nm": 48, "550 nm": 57, "633 nm": 53, "650 nm": 53}, "permittivity_at_633_nm": {"ε1": 1.2, "ε2": 17}, "interband_ε2": {"0.5 eV": 2.2, "0.75 eV": 2.6, "1 eV": 3.9, "1.25 eV": 10, "1.5 eV": 18, "2 eV": 17, "3 eV": 8.4, "5 eV": 7.9}, "colour_CIELAB": {"L*": 79, "a*": -4, "b*": 7, "C*": 9}, "sunlight_absorbed_by_an_opaque_piece_percent": 46, "daylight_through_a_10_nm_film_percent": 30, "width_of_hyperbolic_range_eV": 0.78, "absorption_of_a_small_sphere_in_water_um2_per_um3": {"400 to 700 nm": 21, "700 to 1350 nm": 6.1}, "mean_interband_ε2_from_800_to_2500_nm": 7.3}, "structure": {"cell": {"a": 3.35, "c": 13.566}, "sites": [["Sc", "2g", 0, 0, 0.3477], ["Sc", "2h", "1/3", "2/3", 0.1664], ["Ge", "1a", 0, 0, 0], ["C", "2i", "2/3", "1/3", 0.2567], ["As", "1d", "1/3", "2/3", 0.5]], "relaxed_in": "r²SCAN", "starting_structure": "a calculated one from the Open Quantum Materials Database"}, "ground_state": {"method": "r²SCAN", "program": "dft", "energy_above_hull_meV_per_atom": 85, "magnetic_order": "none"}, "notes_on_the_results": {"notes": ["The free electrons' plasma energy is 4.99 eV (6.1 across c and 0.3 along c). The plasmon is given for light polarised across c, where the crystal conducts best. That polarisation's ε₁ first rises through zero at 1.20 eV, but with an ε₂ of 10 that is too damped to count as a plasmon. The lowest zero that is sharp, or has little loss, is the plasmon at 17.45 eV.", "Up to 8 eV, the mean ε₂ of the transitions between bands has local peaks of 21 at 1.6 eV, 9.8 at 4.4 eV and 6.7 at 7.5 eV. For light polarised across c, the ε₂ of the transitions between bands first reaches 1 at 0.35 eV. A clear window, in which it stays under 1 just above the plasmon, is looked for only where the plasmon lies under 5 eV.", "At 633 nm, by axis, ε is −4.7 + 20i across c and 13 + 12i along c. Depending on the polarisation, it reflects 58% across c and 41% along c, a contrast of 17 points.", "Between 0.5 and 5 eV, a small sphere of it in water absorbs with its most prominent peak at 3.20 eV, where its cross-section for each volume is 40 μm² per μm³ and ε is −1.3 + 6.0i for the polarisation that absorbs most. By 5 eV that cross-section has risen further, to 56. The sphere's plasmon needs ε₁ near −3.5 and a small ε₂.", "From 0.3 eV, the lowest energy that is looked at, to 1.08 eV the crystal is hyperbolic: ε₁ is negative for one polarisation and positive for another, and in both larger in size than ε₂. The loss matters least at 0.67 eV, where ε is −63 + 14i across c and 20 + 3.8i along c. Its upper end is set by the negative ε₁, and just beyond it ε is −7.1 + 7.6i across c."]}, "run_times": {"this_property": ["r²SCAN single point with independent-particle optics (8 atoms, 676 k-points, 102 bands, k·p interpolation between the k-points): 1.8 min on 4 vCPUs (AMD EPYC)."]}}